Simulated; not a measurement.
{"formula": "K2CrZr2S6", "space_group": "C2/m", "property": "band gap", "method": {"name": "HSE06, without phonons or spin–orbit coupling", "program": "dft", "known_error": "In our tests HSE06 left no gap in two magnets that are measured to have one of about 1 eV or more."}, "notes": ["The calculation keeps the crystal's symmetry, so it could miss a gap that needs orbitals or charges to order, or atoms to pair.", "The remaining notes are on the crystal's structure and ground state.", "Without a U, r²SCAN can turn an insulating sulfide or selenide with moments into a metal, as r²SCAN did GaV₄S₈ in our tests, though most such metals had no gap in HSE06 either.", "r²SCAN can give a metal moments that are too large, or that the real one lacks, and can choose the wrong order.", "r²SCAN puts the magnetic metals Cr, Fe and Co too low in energy beside many of their compounds, so this crystal's energy above the hull may be too high."], "caution": "The crystal's structure or ground state is in some doubt; see the notes after the results.", "structure": {"cell": {"a": 6.332, "b": 10.906, "c": 7.842, "beta": 106.18}, "sites": [["K", "4g", 0, 0.171, 0], ["Cr", "2c", 0, 0, 0.5], ["Zr", "4h", 0, 0.3333, 0.5], ["S", "4i", 0.2518, 0, 0.3106], ["S", "8j", 0.2257, 0.1581, 0.6901]], "relaxed_in": "r²SCAN", "starting_structure": "a calculated one from the Alexandria database"}, "values": {"band_gap_eV": 0.0}, "ground_state": {"method": "r²SCAN", "program": "dft", "energy_above_hull_meV_per_atom": 19, "band_gap_eV": 0.0, "magnetic_order": "antiferromagnetic", "kind_of_order_is_decided_in_this_method": false}, "notes_on_the_results": {"notes": ["The remaining notes are on the crystal's structure and ground state.", "The magnetic order is undecided, since the lowest states are too close to rank with confidence.", "The ground state's Fermi level lies about 0.5 eV above a gap of about 1.4 eV, with 2 electrons between them for every 22 atoms."]}, "run_times": {"this_property": ["HSE06 single point with band energies (22 atoms, 30 k-points, bands at 10 k-points, spin-polarised): 2.3 min on 32 vCPUs (AMD EPYC).", "PBEsol+U single point, 2 runs (22 atoms, 9 k-points, spin-polarised): 9 to 15 s each on 4 vCPUs (Intel Xeon).", "PBEsol+U search for the lowest filling of the orbitals (22 atoms, 9 k-points, spin-polarised, light settings): 8.7 min on 4 vCPUs (Intel Xeon).", "HSE06 single point (22 atoms, 30 k-points, spin-polarised): 76 s on 32 vCPUs (AMD EPYC).", "Together these used 2.5 vCPU-hours."]}}